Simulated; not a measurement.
{"formula": "KCu4(AsO4)3", "space_group": "C2/c", "property": "refractive index and optical absorption", "method": {"name": "r²SCAN by independent particles, moved to HSE06's gap, without excitons, local fields, phonons or spin–orbit coupling", "program": "dft", "known_error": "We have no test on magnets, and in our tests on 54 other crystals with direct gaps over 1.2 eV, it missed the refractive index measured below the gap by 3% on average."}, "notes": ["The onsets share the error of HSE06's gap. In our tests on nine magnetic oxides of copper, HSE06's gap was always wider than the measured one, by 1.4 eV on average.", "The remaining notes are on the crystal's structure and ground state.", "r²SCAN can choose the wrong magnetic order, or give one to a crystal that really has none."], "caution": "Some of these results are doubtful; see the notes after them.", "structure": {"cell": {"a": 12.295, "b": 12.421, "c": 7.425, "beta": 118.83}, "sites": [["K", "4e", 0, 0.0116, 0.25], ["Cu", "4e", 0, 0.4958, 0.25], ["Cu", "4e", 0, 0.7373, 0.25], ["Cu", "8f", 0.2247, 0.1568, 0.6434], ["As", "4e", 0, 0.2762, 0.25], ["As", "8f", 0.2328, 0.1195, 0.1237], ["O", "8f", 0.0479, 0.2022, 0.4645], ["O", "8f", 0.1015, 0.3768, 0.2583], ["O", "8f", 0.1144, 0.3862, 0.8231], ["O", "8f", 0.1465, 0.1674, 0.8811], ["O", "8f", 0.1823, 0.0046, 0.6351], ["O", "8f", 0.2226, 0.1944, 0.3048]], "relaxed_in": "r²SCAN", "starting_structure": "a calculated one from the Materials Project"}, "values": {"refractive_index_at_long_wavelengths": 1.87, "electronic_permittivity": 3.51, "refractive_index_at_589_nm": 1.92, "refractive_index_at_589_nm_by_polarisation": {"at 7° from c": 1.78, "nearly perpendicular to the bc plane": 1.96, "along b": 2.02}, "birefringence_at_long_wavelengths": 0.208, "birefringence_at_589_nm": 0.246, "abbe_number": 23, "onset_of_direct_absorption_at_1_per_μm_eV": 3.86, "onset_above_band_gap_eV": 0.06, "onset_of_direct_absorption_at_10_per_μm_eV": 4.15, "direct_absorption_at_589_nm_per_μm": 0, "efficiency_of_an_ideal_solar_cell_0.5_μm_thick_by_direct_absorption_percent": 0.1}, "ground_state": {"method": "r²SCAN", "program": "dft", "energy_above_hull_meV_per_atom": 0, "magnetic_order": "antiferromagnetic"}, "notes_on_the_results": {"notes": ["Every transition is moved up by 2.60 eV, which makes the least direct gap 3.80 eV, as in HSE06. That is also its band gap.", "The transition across r²SCAN's least direct gap is forbidden or nearly so: its Kane energy 2|p|²/m is under 0.01 eV. No transition at that point up to 3.0 eV higher has a mean Kane energy of 1 eV.", "Some polarisation reaches 1 per μm at 3.84 eV, and at 3.98 eV all of them do, a spread of 0.14 eV. The first polarisation lies along b and the last at 13° from c, 90° apart.", "Up to 11 eV, the mean ε₂, smoothed by 0.1 eV, has peaks of 3.4 at 4.6 eV and 2.3 at 8.1 eV.", "The shift exceeds the gap that it corrects, so the strength of the absorption near the edge is uncertain. Where that absorption is strong, the index is uncertain too, even at long wavelengths. In a magnet one shift for all transitions is crude, and those within an ion's own shell, which colour many such crystals, are missing. Local fields, which are strong in a molecule or a molecular ion, would lower the index most along its bonds, and can halve the birefringence.", "The remaining notes are on the crystal's structure and ground state.", "Without a U, the gap in r²SCAN of a compound with moments on an open d shell can be several times too narrow."]}, "run_times": {"this_property": ["HSE06 single point (80 atoms, 4 k-points, spin-polarised): 54 s on 32 vCPUs (AMD EPYC).", "r²SCAN single point with independent-particle optics (80 atoms, 40 k-points, 624 bands, k·p interpolation between the k-points, spin-polarised): 7.9 min on 16 vCPUs (AMD EPYC).", "r²SCAN single point with independent-particle optics (80 atoms, 40 k-points, 1 k-point for the optics, 99 empty bands, spin-polarised): 2.7 min on 16 vCPUs (AMD EPYC).", "Together these used 3.3 vCPU-hours."]}}